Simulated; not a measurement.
{"formula": "MnRu2Rh9", "space_group": "P-1", "property": "relaxed structure and formation energy", "method": {"name": "r²SCAN", "program": "dft", "known_error": "On magnetic metals in our tests, it missed measured formation enthalpies by 0.08 eV per atom and volumes by 2% on average. Its competing phases and elements may have used any of our builds. Put on one zero, their energies agreed within 0.13 meV per atom in nine of ten, but about one magnetic run in fifty ended in another state."}, "notes": ["A learned potential took the relaxation's first steps, and DFT finished it. No distortion of lower symmetry was looked for, except any that an order of spins or orbitals brings, so the crystal may be unstable against one.", "The hull is built from a list of measured and predicted phases of these elements, in the same method. Most of those were relaxed by a learned potential and then loosely by DFT, which in a few left the potential's cell as it was.", "In our tests the cohesive energies of 22 transition metals missed by 0.4 eV per atom on average, and a compound carries its elements' errors in proportion.", "The states at the Fermi level are averaged over about 0.1 eV.", "A label such as Rh1 counts that element's sites, in the structure's order.", "The formation energy is relative to antiferromagnetic δ-Mn (lower in r²SCAN than its usual form), hcp Ru and fcc Rh.", "Our list of phases has no other structure of this formula, so none was compared.", "r²SCAN can give a metal moments that are too large, or that the real one lacks, and can choose the wrong order."], "structure": {"cell": {"a": 4.652, "b": 5.992, "c": 6.012, "alpha": 84.25, "beta": 82.43, "gamma": 82.6}, "sites": [["Mn", "1a", 0, 0, 0], ["Ru", "2i", 0.2513, 0.9166, 0.5774], ["Rh", "1h", 0.5, 0.5, 0.5], ["Rh", "2i", 0.003, 0.6718, 0.3321], ["Rh", "2i", 0.2489, 0.5859, 0.9147], ["Rh", "2i", 0.2512, 0.2464, 0.2528], ["Rh", "2i", 0.4964, 0.165, 0.8316]], "relaxed_in": "r²SCAN", "before_relaxation": {"source": "a calculated one from the Alexandria database", "space_group": "P-1", "cell": {"a": 4.683, "b": 6.052, "c": 6.061, "alpha": 84.34, "beta": 82.34, "gamma": 82.52}, "sites": [["Mn", "1a", 0, 0, 0], ["Ru", "2i", 0.2479, 0.9171, 0.5827], ["Rh", "1h", 0.5, 0.5, 0.5], ["Rh", "2i", 0.0029, 0.6727, 0.3313], ["Rh", "2i", 0.2479, 0.5892, 0.9155], ["Rh", "2i", 0.25, 0.245, 0.2521], ["Rh", "2i", 0.4965, 0.1643, 0.8321]]}}, "values": {"formation_energy_eV_per_atom": -0.044, "energy_above_hull_meV_per_atom": 45, "cohesive_energy_eV_per_atom": 5.44, "band_gap_eV": 0.0, "states_at_fermi_level_per_eV_per_atom": 1.11, "unenhanced_sommerfeld_coefficient_mJ_per_K2_per_mol_of_atoms": 2.62, "density_g_per_cm3": 11.97, "volume_Å3_per_atom": 13.68, "magnetic_order": "antiferromagnetic", "kind_of_order_is_decided_in_this_method": true, "net_moment_μB_per_formula_unit": 0.0, "dimensions_of_bonding": 3, "is_polar": false, "nearest_neighbours_Å": {"Ru–Rh": 2.63, "Mn–Rh": 2.66}, "neighbours": {"Mn": "10 Rh at 2.66 to 2.71 Å and 2 Ru at 2.72 Å [cuboctahedron]", "Ru": "9 Rh at 2.63 to 2.69 Å, 2 Ru at 2.66 and 2.67 Å and 1 Mn at 2.72 Å [cuboctahedron]", "Rh1": "2 Ru at 2.67 Å and 10 Rh (4 at 2.68, 4 at 2.69 and 2 at 2.71 Å) [cuboctahedron]", "Rh2": "2 Ru at 2.64 and 2.67 Å, 1 Mn at 2.66 Å and 9 Rh at 2.67 to 2.74 Å [cuboctahedron]", "Rh3": "1 Mn at 2.67 Å, 10 Rh at 2.68 to 2.73 Å and 1 Ru at 2.69 Å [cuboctahedron]", "Rh4": "3 Ru (1 at 2.63, 1 at 2.68 and 1 at 2.69 Å), 8 Rh at 2.66 to 2.73 Å and 1 Mn at 2.69 Å [cuboctahedron]", "Rh5": "2 Ru at 2.65 and 2.68 Å, 8 Rh at 2.66 to 2.71 Å and 2 Mn at 2.67 and 2.71 Å [cuboctahedron]"}, "lowest_mixture_of_other_formulas": [{"formula": "MnRh7", "space_group": "Fm-3m", "share_of_atoms": 0.667, "formation_energy_eV_per_atom": -0.129, "structure_is_by_analogy": true}, {"formula": "RuRh", "space_group": "P-3m1", "share_of_atoms": 0.333, "formation_energy_eV_per_atom": -0.008, "structure_is_from": "Alexandria"}], "energy_above_that_mixture_meV_per_atom": 45}, "run_times": {"relaxation_and_ground_state": ["The learned potential PET-OMat, first guess at the structure, which DFT may not use (12 atoms): 9 s on 4 vCPUs (AMD EPYC).", "r²SCAN single point (12 atoms, 60 k-points, spin-polarised): 1.8 min on 4 vCPUs (Intel Xeon).", "r²SCAN relaxation, 3 runs (spin-polarised): from 26 s (12 atoms, 240 k-points, 6 steps) to 2.8 min (24 atoms, 150 k-points, 5 steps) on 16 vCPUs, summing to 4.9 min.", "r²SCAN single point, 15 runs (spin-polarised): from 11 s (12 atoms, 216 k-points, light settings) to 4.0 min (24 atoms, 294 k-points) on 16 vCPUs, summing to 9.5 min.", "r²SCAN single point with band energies, 2 runs (24 atoms, 294 k-points, bands at 185 k-points, spin-polarised): 1.9 to 6.2 min each on 16 vCPUs (AMD EPYC).", "Together these used 6.1 vCPU-hours."]}}